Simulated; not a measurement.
{"formula": "Hf2Mn", "space_group": "Fd-3m", "property": "phonon spectrum", "method": {"name": "harmonic phonons by finite displacements in r²SCAN", "program": "The DFT code for the forces and phonopy 4.13 for the interpolation, with our own scripts for the force constants and sums", "known_error": "In our tests on crystals that r²SCAN makes magnetic metals, the highest optical frequency at Γ, without any longitudinal shift, was typically 4% from the measured one and at worst 19% (12 crystals), but it gave a stable ferromagnet (hcp Co) a large imaginary mode in two programs."}, "notes": ["The force constants are from frozen waves at 4 distinct wavevectors, on a superlattice that is at least 17 Å across.", "The k-mesh stands for a supercell 42 Å across, and not the 48 or more that we aim at in a metal, to keep within our limits on one calculation's memory and time.", "Its magnetic state has less symmetry than its space group, as has any distortion that comes with it, which can split modes, and where it makes two kinds of one named point, the softer is listed.", "The electrons are smeared by 0.15 eV, which weakens any anomaly that comes from the Fermi surface.", "The sums over the modes are given whether or not the crystal survives to each temperature, and leave out anharmonicity, thermal expansion, the electrons' part and the spins' part.", "The k-points can move a metal's low modes far: in our tests a denser mesh raised one by half in one metal, and made a large imaginary one real in another.", "An instability that the Fermi surface causes between the calculated wavevectors could be missed, as could a weak one to a uniform strain.", "The Debye temperature is that of a Debye spectrum with the same mean frequency, and can lie far from the usual one, which rests on the sound waves.", "The dispersion's lines are in the reciprocal axes of the conventional cell, and run from Γ up to the wave that doubles the primitive cell. A point with * is interpolated, which is least sure for the lowest branches, and can make a real mode imaginary. The moments make some equivalent directions unlike. Each line is only one of those, and its indices don't say which.", "The values leave out spin–orbit coupling.", "The remaining notes are on the crystal's structure and ground state.", "r²SCAN can give a metal moments that are too large, or that the real one lacks, and can choose the wrong order.", "r²SCAN's large moments on Mn made several metals' volumes over 5% too large in our tests."], "caution": "The crystal's structure or ground state is in some doubt; see the notes after the results.", "values": {"has_imaginary_modes": false, "highest_frequency_cm-1": 225, "optical_frequencies_at_gamma_cm-1": [68, 68, 69, 71, 74, 76, 76, 80, 84, 84, 89, 90, 91, 93, 97, 97, 100, 101, 101, 103, 103, 105, 107, 112, 112, 114, 116, 117, 117, 118, 119, 119, 119, 122, 123, 126, 129, 129, 131, 132, 134, 134, 134, 137, 137, 162, 162, 162, 175, 175, 182, 186, 188, 195, 197, 197, 197, 197, 205, 210, 210, 216, 216, 218, 218, 218, 220, 225, 225], "frequencies_at_zone_boundary_cm-1": {"L": [49, 50, 51, 52, 68, 71, 73, 77, 79, 79, 81, 84, 85, 85, 86, 87, 87, 88, 92, 92, 93, 97, 100, 101, 106, 109, 111, 112, 112, 113, 113, 117, 119, 121, 121, 122, 123, 125, 125, 127, 130, 130, 132, 134, 135, 137, 138, 139, 169, 169, 170, 174, 174, 179, 182, 188, 192, 195, 199, 201, 207, 207, 207, 211, 213, 213, 215, 216, 218, 221, 222, 224], "X": [54, 54, 58, 58, 69, 69, 69, 69, 80, 80, 82, 82, 84, 84, 90, 90, 94, 94, 95, 95, 97, 97, 100, 100, 105, 105, 107, 107, 112, 112, 115, 115, 120, 120, 124, 124, 125, 125, 126, 126, 127, 127, 134, 134, 134, 134, 140, 140, 169, 169, 176, 176, 178, 178, 181, 181, 196, 196, 201, 201, 208, 208, 208, 208, 213, 213, 216, 216, 218, 218, 222, 222]}, "dispersion_cm-1": {"(ζ, 0, 0)": {"ζ = 0": [0, 0, 0, 68, 68, 69, 71, 74, 76, 76, 80, 84, 84, 89, 90, 91, 93, 97, 97, 100, 101, 101, 103, 103, 105, 107, 112, 112, 114, 116, 117, 117, 118, 119, 119, 119, 122, 123, 126, 129, 129, 131, 131, 134, 134, 134, 137, 137, 162, 162, 162, 175, 175, 182, 186, 188, 195, 197, 197, 197, 197, 205, 210, 210, 216, 216, 218, 218, 218, 220, 225, 225], "ζ = 1/2*": [29, 33, 51, 66, 68, 71, 73, 74, 75, 76, 78, 82, 83, 86, 86, 87, 90, 95, 96, 100, 102, 102, 102, 104, 106, 107, 110, 111, 112, 114, 116, 117, 117, 118, 121, 121, 122, 123, 128, 128, 130, 130, 132, 133, 134, 135, 138, 139, 165, 167, 169, 174, 175, 181, 186, 187, 192, 197, 198, 200, 202, 203, 207, 213, 215, 217, 218, 218, 218, 219, 220, 224], "ζ = 1": [54, 54, 58, 58, 69, 69, 69, 69, 80, 80, 82, 82, 84, 84, 90, 90, 94, 94, 95, 95, 97, 97, 100, 100, 105, 105, 107, 107, 112, 112, 115, 115, 120, 120, 124, 124, 125, 125, 126, 126, 127, 127, 134, 134, 134, 134, 140, 140, 169, 169, 176, 176, 178, 178, 181, 181, 196, 196, 201, 201, 208, 208, 208, 208, 213, 213, 216, 216, 218, 218, 222, 222]}, "(ζ, ζ, 0)": {"ζ = 0": [0, 0, 0, 68, 68, 69, 71, 74, 76, 76, 80, 84, 84, 89, 90, 91, 93, 97, 97, 100, 101, 101, 103, 103, 105, 107, 112, 112, 114, 116, 117, 117, 118, 119, 119, 119, 122, 123, 126, 129, 129, 131, 131, 134, 134, 134, 137, 137, 162, 162, 162, 175, 175, 182, 186, 188, 195, 197, 197, 197, 197, 205, 210, 210, 216, 216, 218, 218, 218, 220, 225, 225], "ζ = 1/2*": [40, 43, 65, 66, 66, 69, 70, 71, 75, 75, 80, 81, 83, 85, 87, 88, 90, 91, 91, 98, 101, 102, 104, 105, 105, 106, 108, 109, 112, 113, 114, 115, 116, 118, 119, 124, 124, 125, 126, 128, 131, 133, 133, 134, 134, 135, 138, 138, 169, 169, 170, 171, 177, 180, 183, 186, 192, 199, 199, 202, 202, 206, 207, 212, 213, 215, 216, 217, 218, 218, 222, 223], "ζ = 1": [55, 55, 57, 57, 65, 65, 69, 69, 73, 73, 82, 82, 83, 83, 89, 89, 92, 92, 92, 92, 97, 97, 103, 103, 107, 107, 110, 110, 112, 112, 114, 114, 120, 120, 122, 122, 124, 124, 125, 125, 127, 127, 132, 132, 136, 136, 142, 142, 164, 164, 175, 175, 176, 176, 186, 186, 194, 194, 201, 201, 209, 209, 211, 211, 212, 212, 215, 215, 215, 215, 221, 221]}, "(ζ, ζ, ζ)": {"ζ = 0": [0, 0, 0, 68, 68, 69, 71, 74, 76, 76, 80, 84, 84, 89, 90, 91, 93, 97, 97, 100, 101, 101, 103, 103, 105, 107, 112, 112, 114, 116, 117, 117, 118, 119, 119, 119, 122, 123, 126, 129, 129, 131, 131, 134, 134, 134, 137, 137, 162, 162, 162, 175, 175, 182, 186, 188, 195, 197, 197, 197, 197, 205, 210, 210, 216, 216, 218, 218, 218, 220, 225, 225], "ζ = 1/4*": [26, 27, 45, 66, 67, 70, 73, 74, 76, 76, 79, 81, 83, 87, 88, 90, 92, 94, 94, 97, 99, 102, 103, 105, 107, 109, 110, 112, 114, 114, 114, 116, 118, 119, 120, 121, 123, 124, 127, 128, 130, 132, 132, 133, 134, 134, 137, 138, 165, 165, 167, 174, 176, 180, 187, 189, 190, 195, 198, 200, 200, 204, 209, 211, 215, 216, 217, 218, 218, 219, 223, 224], "ζ = 1/2": [49, 50, 51, 52, 68, 71, 73, 77, 79, 79, 81, 84, 85, 85, 86, 87, 87, 88, 92, 92, 93, 97, 100, 101, 106, 109, 111, 112, 112, 113, 113, 117, 119, 121, 121, 122, 123, 125, 125, 127, 130, 130, 132, 134, 135, 137, 138, 139, 169, 169, 170, 174, 174, 179, 182, 188, 192, 195, 199, 201, 207, 207, 207, 211, 213, 213, 215, 216, 218, 221, 222, 224]}}, "density_of_states": {"bin_width_cm-1": 20, "percent_of_modes": [0, 1, 3, 10, 16, 18, 18, 0, 8, 7, 15, 3]}, "mean_frequency_cm-1": 134, "mean_frequency_by_element_cm-1": {"Hf": 107, "Mn": 187}, "debye_temperature_of_the_mean_frequency_K": 256, "widest_gap_cm-1": 20, "branch_groups": [{"branches": 48, "range_cm-1": [0, 142], "kinetic_energy_percent": {"Hf": 95}}, {"branches": 24, "range_cm-1": [162, 225], "kinetic_energy_percent": {"Mn": 89, "Hf": 11}}], "zero_point_energy_meV_per_atom": 24.9, "vibrational_free_energy_meV_per_atom": {"50 K": 24, "100 K": 19, "200 K": -4, "298 K": -39, "600 K": -188, "1000 K": -447}, "vibrational_entropy_J_per_K_mol_atoms": {"50 K": 4.7, "100 K": 14.5, "200 K": 29.0, "298 K": 38.4, "600 K": 55.5, "1000 K": 68.1}, "isochoric_heat_capacity_J_per_K_mol_atoms": {"50 K": 9.6, "100 K": 18.3, "200 K": 22.9, "298 K": 24.0, "600 K": 24.7, "1000 K": 24.9}, "isochoric_specific_heat_at_298_K_J_per_g_K": 0.175, "mean_on_site_force_constant_N_per_m": {"Hf": 133, "Mn": 117}, "rms_displacement_along_one_axis_at_298_K_Å": {"Hf": 0.072, "Mn": 0.077}, "rms_displacement_along_one_axis_at_0_K_Å": {"Hf": 0.031, "Mn": 0.042}}, "structure": {"origin_choice": 2, "cell": {"a": 12.25}, "sites": [["Hf", "16c", 0, 0, 0], ["Hf", "48f", 0.4363, 0.125, 0.125], ["Mn", "32e", 0.2113, 0.2113, 0.2113]], "relaxed_in": "r²SCAN", "starting_structure": "a calculated one from the Materials Project"}, "ground_state": {"method": "r²SCAN", "program": "dft", "energy_above_hull_meV_per_atom": 37, "magnetic_order": "antiferromagnetic"}, "notes_on_the_results": {"notes": ["The zone's boundary is listed only where a wave doubles the cell. The softest mode there has 83% of its kinetic energy on Hf and 17% on Mn, and moves the atoms mostly across the wavevector.", "The forces are those of its calculated antiferromagnetic order at 0 K.", "The remaining notes are on the crystal's structure and ground state.", "Learned potentials relaxed some other structures of this formula and put them higher, and DFT didn't calculate them, so one may still be lower.", "In its magnetic order, a distortion strains the crystal by up to 0.4% and shifts atoms by up to 0.03 Å, which is averaged out in the structure that is given."]}, "run_times": {"this_property": ["r²SCAN single point, 51 runs (spin-polarised): from 1.7 min (24 atoms, 128 k-points) to 23 min (48 atoms, 64 k-points) on 16 vCPUs, summing to 9.1 h.", "r²SCAN single point, 2 runs (48 atoms, 64 k-points, spin-polarised): 3.3 to 6.5 min each on 32 vCPUs.", "phonopy, phonon spectrum and thermal properties from given force constants (24 atoms): 2 s on 4 vCPUs (AMD EPYC).", "phonopy, phonon density of states from given force constants (24 atoms): 2 s on 4 vCPUs (AMD EPYC).", "phonopy, phonon dispersion from given force constants (24 atoms): 2 s on 4 vCPUs (AMD EPYC).", "Together these used 152 vCPU-hours."]}}